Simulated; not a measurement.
{"formula": "Ba2CrSe4", "space_group": "Pnma", "property": "effective masses", "method": {"name": "r²SCAN+rVV10 without spin–orbit coupling or phonons, as the bare bands' conductivity masses, averaged over each edge's carriers at 300 K", "program": "The DFT code and BoltzTraP2 26.3.1", "known_error": "We have no test on magnets, whose masses depend strongly on the functional."}, "notes": ["A carrier's mass is the harmonic mean over directions.", "The distance to the next band is the least at one k-point, among the states within 0.1 eV of the edge.", "A density-of-states mass is that of one band with both spins which would hold as many carriers.", "Spin–orbit coupling splits a degenerate valence top, and can make the holes' density-of-states mass lighter.", "The moments are held in their order, which a real crystal may have lost at 300 K. Another order, even of nearly the same energy, can halve or double a heavy mass.", "Coordinates of k are in the reciprocal axes of the conventional cell.", "The remaining notes are on the crystal's structure and ground state.", "Without a U, the gap in r²SCAN+rVV10 of a compound with moments on an open d shell can be several times too narrow.", "r²SCAN+rVV10 can choose the wrong magnetic order, or give one to a crystal that really has none."], "caution": "Some of these results are doubtful; see the notes after them.", "structure": {"cell": {"a": 9.486, "b": 6.935, "c": 12.463}, "sites": [["Ba", "4c", 0.0327, 0.25, 0.1637], ["Ba", "4c", 0.3613, 0.25, 0.8985], ["Cr", "4c", 0.2657, 0.25, 0.5696], ["Se", "4c", 0.0051, 0.25, 0.8932], ["Se", "4c", 0.2017, 0.25, 0.3921], ["Se", "8d", 0.1582, 0.512, 0.6417]], "relaxed_in": "r²SCAN+rVV10", "starting_structure": "a calculated one from the Alexandria database"}, "values": {"electron_mass_mₑ": 1.6, "electron_masses_by_direction_mₑ": {"along b": 0.8, "along a": 2.3, "along c": 4.2}, "electron_density_of_states_mass_mₑ": 1.7, "effective_density_of_conduction_states_at_300_K_per_cm3": 5.5e+19, "conduction_bottom_at": "near k = (0.08, 0, 0)", "distance_to_the_next_conduction_band_of_its_spin_eV": 0.0, "distance_to_the_conduction_bottom_of_the_other_spin_eV": 0.85, "hole_mass_mₑ": 0.98, "hole_masses_by_direction_mₑ": {"along b": 0.73, "along c": 0.99, "along a": 1.5}, "hole_density_of_states_mass_mₑ": 0.93, "effective_density_of_valence_states_at_300_K_per_cm3": 2.2e+19, "valence_top_at": "zone-boundary point k = (0, 0.5, 0)", "distance_to_the_next_valence_band_of_its_spin_eV": 0.0, "distance_to_the_valence_top_of_the_other_spin_eV": 0.67}, "ground_state": {"method": "r²SCAN+rVV10", "program": "dft", "energy_above_hull_meV_per_atom": 69, "magnetic_order": "ferromagnetic"}, "notes_on_the_results": {"notes": ["Two bands of one spin meet at the valence top, to within 5 meV.", "HSE06 puts the conduction bottom at zone-boundary point k = (0, 0.5, 0), so the electrons' masses may differ from these.", "The gap of these bands, 0.37 eV, is well under HSE06's, 1.07, but HSE06 can overstate the gaps of such compounds, so either may be the nearer.", "The real crystal may be a metal, without these band edges."]}, "run_times": {"this_property": ["r²SCAN+rVV10 single point with band energies, 6 runs (28 atoms, 48 k-points, spin-polarised): from 40 s (bands at 1 k-point) to 6.2 min (bands at 320 k-points) on 16 vCPUs, summing to 18 min.", "BoltzTraP2, band interpolation and Boltzmann transport (28 atoms, 10 bands, 360 irreducible k-points): 3 s on 4 vCPUs (AMD EPYC).", "Together these used 4.7 vCPU-hours."]}}